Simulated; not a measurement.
{"formula": "Be0.75Zn0.25SiN2", "space_group": "Pna2_1", "property": "random alloy", "of": {"alloy": "Be1-xZnxSiN2", "x": 0.25}, "method": {"name": "r²SCAN on a special quasirandom cell of 128 atoms, at 0 K and without the entropy of mixing; the gap is HSE06's without spin–orbit coupling, self-consistent on one k-point, plus what a dense mesh adds in the end members, and with degenerate band edges averaged", "program": "The DFT code, and icet 4.0 for the arrangement", "known_error": "In our tests on seven alloys with a gap and no moments, whose interaction parameters were between 0 and 0.25 eV, those lay 0.03 eV from measured or fitted values on average, usually above."}, "notes": ["The distances are means over each shared site's 4 nearest atoms.", "The formation energy is relative to hcp Be, hcp Zn, diamond Si and N₂ molecules."], "structure": {"cell": {"a": 5.049, "b": 5.871, "c": 4.768}, "sites": [[{"Be": 0.75, "Zn": 0.25}, "4a", 0.0842, 0.1253, 0], ["Si", "4a", 0.0816, 0.6252, 0.0003], ["N", "4a", 0.0915, 0.1349, 0.3865], ["N", "4a", 0.0728, 0.616, 0.3667]], "relaxed_in": "r²SCAN", "starting_structure": "one between the relaxed BeSiN2 and ZnSiN2, both begun in the structure of BeSiN2, which is a measured one from the Crystallography Open Database"}, "values": {"band_gap_eV": null, "end_members_gaps_in_this_structure_eV": {"BeSiN2": 6.5, "ZnSiN2": 4.86}, "mixing_energy_meV_per_atom": 31.8, "interaction_parameter_eV_per_shared_site": 0.679, "formation_energy_eV_per_atom": -1.259, "density_g_per_cm3": 3.72, "volume_Å3_per_atom": 8.83, "volume_above_vegards_law_percent": 0.5, "mean_nearest_neighbour_distances_Å": {"Be–N": 1.8, "Zn–N": 1.98}}, "ground_state": {"method": "r²SCAN", "program": "dft", "energy_above_hull_meV_per_atom": 32}, "notes_on_the_results": {"notes": ["Its gap in HSE06 has no value. Taken as they stand, this cell's levels give 6.39 eV, but that is 0.3 eV above the line between the end members' gaps, and so small a cell probably lacks the clusters that would narrow it.", "The structure is the supercell's average, in BeSiN2's symmetry, and the atoms lie up to 0.21 Å from its sites. A learned potential took the relaxation's first steps, and DFT finished it."]}, "run_times": {"this_property": ["r²SCAN single point, 2 runs (16 atoms): 6 s (72 k-points, spin-polarised) and 8 s (300 k-points) on 4 vCPUs (AMD EPYC).", "r²SCAN relaxation (16 atoms, 72 k-points, 5 steps): 6 s on 4 vCPUs (AMD EPYC).", "r²SCAN single point with band energies, 3 runs (16 atoms, 72 k-points): from 4 s (bands at 7 k-points) to 9 s (bands at 95 k-points) on 4 vCPUs (AMD EPYC), summing to 19 s.", "The learned potential PET-MAD, first guess at the structure, which DFT may not use (16 atoms): 13 s on 4 vCPUs (AMD EPYC).", "r²SCAN single point, 5 runs (16 atoms): from 7 s (64 k-points) to 21 s (240 k-points) on 4 vCPUs (AMD EPYC), summing to 78 s.", "r²SCAN relaxation, 2 runs (16 atoms): 12 s (36 k-points, 6 steps) and 15 s (72 k-points, 4 steps) on 4 vCPUs (AMD EPYC).", "r²SCAN relaxation (128 atoms, 2×2×2 k-mesh, 4 steps): 34 s on 16 vCPUs (AMD EPYC).", "r²SCAN single point with band energies, 2 runs: 6 s (16 atoms, 72 k-points, bands at 93 k-points) and 22 s (128 atoms, 1 k-point, bands at 4 k-points) on 16 vCPUs (AMD EPYC).", "r²SCAN single point with band energies, 5 runs (16 atoms): from 6 s (8 k-points, bands at 7 k-points) to 13 s (72 k-points, bands at 17 k-points) on 4 vCPUs (AMD EPYC), summing to 47 s.", "The learned potential PET-MAD, relaxations of the shaken end members, with the choice of their supercell (128 atoms): 48 s on 4 vCPUs (AMD EPYC).", "HSE06 single point with band energies, 4 runs (16 atoms, bands at 7 k-points): from 11 s to 21 s (both of those: 8 k-points) on 16 vCPUs (AMD EPYC), summing to 61 s.", "icet and the learned potential PET-MAD, search for a special quasirandom structure, and its relaxation to start DFT from (128 atoms): 64 s on 4 vCPUs (AMD EPYC).", "r²SCAN+SOC single point with band energies, 2 runs (16 atoms, 8 k-points, bands at 7 k-points): 11 to 13 s each on 4 vCPUs (AMD EPYC).", "HSE06 single point with unfolded bands (128 atoms, 1 k-point, bands at 4 k-points): 11 min on 16 vCPUs (AMD EPYC).", "Together these used 3.8 vCPU-hours.", "Its runs, timed or not, include those on its pure end members."]}}